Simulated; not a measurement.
{"formula": "YbF3", "space_group": "Pnma", "property": "a calculation that gave no result", "of": {"calculation": "harmonic phonons", "settings": {"functional": "r2SCAN", "listed": true}}, "method": {"name": "harmonic phonons, for the crystal as relaxed in r²SCAN", "program": "dft"}, "notes": ["The remaining notes are on the crystal's structure and ground state.", "r²SCAN binds trivalent Yb too weakly, by about 0.6 eV for each Yb atom beyond its usual error, and divalent YbCl₂ by 0.4, in our tests against measurement. It also puts Yb's filled 4f levels too high, which narrows the gap of a compound of divalent Yb or closes it.", "Beside the open 4f shell of trivalent Ce, Eu or Yb, the gap in r²SCAN usually opens at the 4f levels, and was 4 to 8 times too narrow in our tests on five oxides.", "With spin–orbit coupling a gap in r²SCAN is usually too narrow, so it needn't be nearer the real one than the gap without.", "r²SCAN can choose the wrong magnetic order, or give one to a crystal that really has none."], "caution": "Some of these results are doubtful; see the notes after them.", "structure": {"cell": {"a": 6.062, "b": 6.785, "c": 4.598}, "sites": [["Yb", "4c", 0.1337, 0.25, 0.0445], ["F", "4c", 0.4697, 0.25, 0.8806], ["F", "8d", 0.1639, 0.5632, 0.8544]], "relaxed_in": "r²SCAN", "starting_structure": "a measured one from the Crystallography Open Database"}, "ground_state": {"method": "r²SCAN", "program": "dft", "energy_above_hull_meV_per_atom": 0, "magnetic_order": "ferromagnetic"}, "notes_on_the_results": {"notes": ["The spectrum isn't settled, since shifts of the atoms by about 0.003 Å changed the energy or the moments by more than harmonic forces allow."]}, "run_times": {"this_calculation": ["r²SCAN single point, 15 runs (16 atoms, 128 k-points, spin-polarised): 2.1 to 35 min each on 16 vCPUs (AMD EPYC), summing to 4.9 h.", "r²SCAN single point, with its SCF unconverged, 5 runs (16 atoms, 128 k-points, spin-polarised): 2.7 to 4.9 min each on 16 vCPUs (AMD EPYC), summing to 21 min.", "Together these used 83 vCPU-hours."]}}